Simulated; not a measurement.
{"formula": "Ba2V2Te2O11", "space_group": "P2_1/m", "property": "relaxed structure and ground state", "method": {"name": "BLYP", "program": "dft", "in_general": "The crystal is relaxed with density functional theory in a plane-wave PAW code, using BLYP, a GGA functional, with spin. DFT starts from a learned potential's guess (PET-MAD or PET-OMat) where that lies near the starting structure, and from the starting structure too where the guess goes far. A few collinear magnetic orders are tried wherever a moment survives, and the relaxation keeps the starting symmetry unless such an order lowers it. All this is at 0 K, for perfectly ordered crystals, without zero-point energy, spin–orbit coupling, a Hubbard U or long-range dispersion forces."}, "structure": {"cell": {"a": 7.82, "b": 7.889, "c": 9.941, "beta": 94.28}, "sites": [["Ba", "2e", 0.1443, 0.25, 0.3553], ["Ba", "2e", 0.8496, 0.25, 0.9173], ["V", "2e", 0.3914, 0.25, 0.0777], ["V", "2e", 0.6883, 0.25, 0.5048], ["Te", "4f", 0.2766, 0.0359, 0.7448], ["O", "2e", 0.1971, 0.25, 0.6486], ["O", "2e", 0.3301, 0.25, 0.8967], ["O", "2e", 0.4887, 0.25, 0.4344], ["O", "2e", 0.6142, 0.25, 0.1086], ["O", "2e", 0.6928, 0.25, 0.6724], ["O", "4f", 0.0708, 0.5173, 0.8188], ["O", "4f", 0.1966, 0.5694, 0.558], ["O", "4f", 0.3058, 0.0775, 0.1476]], "relaxed_in": "BLYP", "starting_structure": "a measured one from the Crystallography Open Database", "before_relaxation": {"space_group": "P2_1/m", "cell": {"a": 7.508, "b": 7.669, "c": 9.571, "beta": 93.57}, "sites": [["Ba", "2e", 0.128, 0.25, 0.3601], ["Ba", "2e", 0.8707, 0.25, 0.9299], ["V", "2e", 0.3898, 0.25, 0.077], ["V", "2e", 0.6846, 0.25, 0.5144], ["Te", "4f", 0.2884, 0.0362, 0.739], ["O", "2e", 0.1929, 0.25, 0.6481], ["O", "2e", 0.3382, 0.25, 0.8904], ["O", "2e", 0.4839, 0.25, 0.437], ["O", "2e", 0.6163, 0.25, 0.1204], ["O", "2e", 0.6766, 0.25, 0.6842], ["O", "4f", 0.0812, 0.5203, 0.8214], ["O", "4f", 0.1947, 0.5665, 0.5503], ["O", "4f", 0.2966, 0.0747, 0.1442]]}}, "values": {"volume_Å3_per_atom": 17.99, "density_g_per_cm3": 4.39, "formation_energy_eV_per_atom": -2.27, "band_gap_eV": 3.24, "least_direct_gap_eV": 3.24, "magnetic_order": "none"}, "measured": ["Measured at an unlisted temperature: a = 7.508 Å, b = 7.669 Å, c = 9.571 Å and β = 93.57° (Zhang et al., Inorganic Chemistry, 2010; COD 4317374). The relaxed volume is 11.2% larger. In the measured cell, the relaxed fractional coordinates put every atom within 0.20 Å of its measured place."], "notes_on_the_results": {"notes": ["Relaxed Ba₂V₂Te₂O₁₁: space group P2_1/m, 34 atoms in the primitive cell, 17.99 Å³ per atom, 4.39 g/cm³", "Neighbours: Ba1 has 10 O at 2.75 to 3.23 Å. Ba2 has 8 O at 2.64 to 3.22 Å [1 more O at 3.78 Å]. V1 and V2 have 4 O at 1.66 to 1.83 Å [VO₄ tetrahedron, angles 103 to 112°]. Te has 4 O at 1.87 to 2.28 Å. O1 has 2 Te at 2.02 Å (114° apart) and 1 Ba at 2.91 Å. O2 has 1 V at 1.83 Å and 2 Te at 2.28 Å. O3, O4 and O5 have 1 V at 1.66 to 1.75 Å and 1 Ba at 2.64 to 2.75 Å. O6 has 1 Te at 1.87 Å and 3 Ba (1 at 2.94, 1 at 2.96 and 1 at 3.22 Å). O7 has 1 V at 1.82 Å, 1 Te at 2.09 Å (V–O–Te 120°) and 2 Ba at 3.20 and 3.23 Å. O8 has 1 V at 1.69 Å and 2 Ba at 2.85 and 2.91 Å. The shortest Ba–V distance is 3.48 Å.", "Formation energy: −2.270 eV per atom, from bcc Ba (space group Im-3m), bcc V (space group Im-3m), trigonal Te (space group P3_121) and O₂ molecules.", "Magnetism: no moments survive from a start with parallel spins.", "Band gap (BLYP): 3.24 eV, direct, at the zone-boundary point k = (0.5, 0, −0.5). Here k is in the reciprocal axes of the conventional cell."]}, "run_times": {"this_calculation": ["The learned potential PET-OMat, first guess at the structure, which DFT may not use (34 atoms): 14 s on 4 vCPUs (Intel Xeon).", "BLYP single point, 2 runs (34 atoms): 10 s (3×3×3 k-mesh, spin-polarised) and 19 s (72 k-points) on 16 vCPUs.", "BLYP relaxation (34 atoms, 3×3×3 k-mesh, 11 steps): 15 s on 16 vCPUs (AMD EPYC).", "BLYP single point with band energies, 2 runs (34 atoms, 3×3×3 k-mesh): 8 s (bands at 18 k-points) and 16 s (bands at 55 k-points) on 16 vCPUs (AMD EPYC).", "Together these used 19 vCPU-minutes."]}}